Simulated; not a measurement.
{"formula": "CuAl", "space_group": "Pnma", "property": "phonon-limited electrical resistivity", "method": {"name": "Harmonic phonons and their coupling to the electrons by linear response in r²SCAN, without spin–orbit coupling, and then the Boltzmann equation, whose result our own script scales to the converged plasma energy", "program": "dft", "known_error": "In our tests it gave 0.35 to 1.6 times the measured resistivities of 37 compounds, and typically 0.85 times."}, "notes": ["The mesh of phonons stands for a supercell 12 Å wide. The electrons' smearing of 0.4 eV, with which the phonons were calculated, can hide a weak charge-density wave. For the sums over the Fermi surface, the phonons and their coupling were interpolated onto a much denser mesh.", "The resistivity that is given without an axis is the inverse of the conductivity's mean over directions, the mean free path is a mean too, and the plasma energy a root mean square.", "In our tests on 20 superconductors, λ in r²SCAN was typically 1.5 times the value inferred from experiment."], "caution": "Some of these results are doubtful; see the notes after them.", "structure": {"cell": {"a": 5.146, "b": 4.07, "c": 5.08}, "sites": [["Cu", "4c", 0.0423, 0.25, 0.1472], ["Al", "4c", 0.1464, 0.25, 0.634]], "relaxed_in": "r²SCAN", "starting_structure": "a calculated one from the Alexandria database"}, "values": {"resistivity_300K_microohm_cm": 6.2, "resistivity_by_axis_300K_microohm_cm": {"a": 7.1, "b": 5.8, "c": 5.8}, "resistivity_rise_300K_percent_per_K": 0.37, "resistivity_77K_microohm_cm": 0.94, "resistivity_of_8nm_wire_along_best_of_three_axes_300K_microohm_cm": 15, "current_weighted_mean_free_path_300K_nm": 21, "drude_lifetime_300K_fs": 16, "electronic_thermal_conductivity_by_wiedemann_franz_300K_W_per_m_K": 120, "plasma_energy_eV": 7.0, "plasma_energy_by_axis_eV": {"a": 7.2, "b": 6.8, "c": 6.8}, "root_mean_square_fermi_speed_1e6_m_per_s": 1.09, "states_of_both_spins_at_fermi_level_per_eV_per_atom": 0.21, "electron_phonon_coupling_lambda": 0.27, "transport_electron_phonon_coupling": 0.27, "phonon_energy_below_which_half_of_the_transport_coupling_lies_meV": 15, "phonon_energy_below_which_half_of_the_resistivity_at_77K_lies_meV": 12}, "measured": ["Measured on CuAl (C2/m): resistivity 8.7 μΩ cm (295 K).", "Measured on CuAl (C2/m): resistivity 11.4 μΩ cm.", "Measured on CuAl (body-centered orthorhombic): resistivity 11.4 μΩ cm."], "ground_state": {"method": "r²SCAN", "program": "dft", "energy_above_hull_meV_per_atom": 31, "magnetic_order": "none"}, "notes_on_the_results": {"notes": ["In μΩ cm, the resistivity is 1207 times the transport coupling, λ_tr, over the square of the plasma energy in eV, times 0.94 for how fully 300 K excites the phonons, and times 0.96 for the rest: the current favours the states that scatter least, and the bands change within kT of the Fermi level. The rise with temperature and the value at 77 K are by Ziman's formula, which at 77 K lay 10 to 80% above the full Boltzmann equation in our tests.", "The wire is a square one along c, the best of three directions at right angles, whose walls scatter every electron diffusely. Wires in other directions may differ: in our two tests on cubic metals, they gave up to 7% more in NiAl, and about twice as much in ReO₃.", "The mean free path isn't scaled to the converged plasma energy, and its convergence with the mesh for the Fermi surface wasn't checked. With an eighth of the points on the mesh for the Fermi surface, the resistivity comes out 2% lower, and changes by up to 2% along single directions, and the wire's differs by under 1%. The full mesh's density of states is within 3% of the converged one. The phonons' own mesh wasn't refined. The phonons were calculated directly at none of the wavevectors that would double the primitive cell, so an instability there could be missed.", "The remaining notes are on the crystal's structure and ground state.", "The crystal lies 31 meV per atom above another structure of this formula, a measured one (COD 9017528) in space group C2/m."]}, "run_times": {"this_property": ["r²SCAN single point, 2 runs (8 atoms): 5 s (96 k-points) and 11 s (784 k-points) on 4 vCPUs (AMD EPYC).", "r²SCAN relaxation, 2 runs (8 atoms): 8 s (350 k-points, 5 steps) and 12 s (784 k-points, 6 steps) on 16 vCPUs (AMD EPYC).", "r²SCAN DFPT electron–phonon coupling with its ground state, Boltzmann resistivity and Eliashberg equations (8 atoms, 9×9×9 k-mesh, 3×3×3 q-mesh, 20×20×20 fine k- and q-mesh): 16 min on 60 vCPUs (Intel Xeon).", "Together these used 16 vCPU-hours."]}}